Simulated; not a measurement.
{"formula": "Tl2CdFeF6", "space_group": "Immm", "property": "altermagnetism and spin splitting", "method": {"name": "r²SCAN+U (U = 2.5 eV on Fe)", "program": "dft", "known_error": "Its classing of a given order agreed with a second analysis for all 137 antiferromagnets in our tests, so it is as sure as the calculated order and structure."}, "notes": ["The values leave out spin–orbit coupling.", "The remaining notes are on the crystal's structure and ground state.", "In our tests on five chlorides and bromides, the gap in r²SCAN with a U was up to 1.5 eV too narrow. We have tested no fluoride, whose gap may be several eV too narrow.", "With spin–orbit coupling a gap in r²SCAN+U is usually too narrow, so it needn't be nearer the real one than the gap without.", "r²SCAN+U can choose the wrong magnetic order, or give one to a crystal that really has none."], "values": {"is_altermagnet": false, "largest_spin_moment_within_a_sphere_μB": 3.48}, "structure": {"cell": {"a": 5.997, "b": 6.1, "c": 8.638}, "sites": [["Tl", "4i", 0, 0, 0.2507], ["Cd", "2b", 0, 0.5, 0.5], ["Fe", "2d", 0.5, 0, 0.5], ["F", "4j", 0.5, 0, 0.2561], ["F", "8n", 0.2363, 0.2561, 0]], "relaxed_in": "r²SCAN+U (U = 2.5 eV on Fe)", "starting_structure": "a calculated one from the Alexandria database"}, "ground_state": {"method": "r²SCAN+U", "program": "dft", "energy_above_hull_meV_per_atom": 0, "magnetic_order": "antiferromagnetic"}, "notes_on_the_results": {"notes": ["In the calculated order, spins are opposed in all of the Fe–Fe pairs at 6.00 Å and in half at 6.08 Å. The real crystal's pattern can be another.", "It isn't an altermagnet, since a translation takes one spin's atoms to the other's, which makes the two spins' bands the same at every k-point. None of the orders that were searched is one."]}}